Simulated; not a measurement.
{"formula": "C10H7Fe2NO7Se2", "space_group": "P-1", "property": "relaxed structure and formation energy", "method": {"name": "r²SCAN+rVV10", "program": "dft", "known_error": "On molecular and organic crystals with hydrogen in our tests, none with a Hubbard U, it put 14 formation energies 0.1 eV per atom below their measured enthalpies, and made volumes 5% too small, on average. Its competing phases and elements may have used any of our builds. Put on one zero, their energies agreed within 0.13 meV per atom in nine of ten, but about one magnetic run in fifty ended in another state."}, "notes": ["The hull is built from a list of measured and predicted phases of these elements, in the same method. Most of those were relaxed by a learned potential and then loosely by DFT, which in a few left the potential's cell as it was.", "In our tests the cohesive energies of 22 transition metals missed by 0.4 eV per atom on average, and a compound carries its elements' errors in proportion.", "The formation energy leaves out zero-point energy, which matters with so much hydrogen.", "The cohesive energy is relative to free atoms, and not to free molecules.", "An organic compound can lie far above the hull and still keep, since its bonds change only over high barriers.", "The groups are judged by their atoms' distances, and leave out bonds to metals.", "A label such as H1 counts that element's sites, in the structure's order.", "Our list of phases has no other structure of this formula, so none was compared.", "In a crystal of molecules, the gap in r²SCAN+rVV10 was typically 35 to 45% narrower than by G₀W₀ in our tests."], "caution": "Some of these results are doubtful; see the notes after them.", "structure": {"cell": {"a": 7.374, "b": 8.761, "c": 12.552, "alpha": 106.1, "beta": 92.35, "gamma": 107.99}, "sites": [["N", "2i", 0.1637, 0.2311, 0.1274], ["H", "2i", 0.0378, 0.161, 0.2596], ["H", "2i", 0.2041, 0.79, 0.825], ["H", "2i", 0.1997, 0.9966, 0.8801], ["H", "2i", 0.2887, 0.1951, 0.2649], ["H", "2i", 0.3235, 0.2714, 1.0007], ["H", "2i", 0.3079, 0.9082, 0.9658], ["H", "2i", 0.4545, 0.2637, 0.1226], ["Fe", "2i", 0.2282, 0.6621, 0.2534], ["Fe", "2i", 0.4632, 0.355, 0.6605], ["C", "2i", 0.005, 0.8188, 0.9449], ["C", "2i", 0.0073, 0.5643, 0.1634], ["C", "2i", 0.1725, 0.2368, 0.2416], ["C", "2i", 0.1907, 0.8816, 0.9007], ["C", "2i", 0.1551, 0.7742, 0.3738], ["C", "2i", 0.2844, 0.1855, 0.6839], ["C", "2i", 0.3315, 0.4889, 0.6521], ["C", "2i", 0.3414, 0.3026, 0.0913], ["C", "2i", 0.3272, 0.8413, 0.2098], ["C", "2i", 0.4519, 0.2385, 0.5199], ["O", "2i", -0.0012, 0.8148, 0.0414], ["O", "2i", 0.169, 0.0761, 0.7012], ["O", "2i", 0.1374, 0.5016, 0.8939], ["O", "2i", 0.1092, 0.8457, 0.4534], ["O", "2i", 0.2496, 0.5807, 0.6506], ["O", "2i", 0.4434, 0.1582, 0.429], ["O", "2i", 0.4006, 0.9569, 0.1817], ["Se", "2i", 0.2257, 0.4661, 0.3525], ["Se", "2i", 0.4408, 0.5548, 0.1432]], "relaxed_in": "r²SCAN+rVV10", "before_relaxation": {"source": "a measured one from the Crystallography Open Database", "space_group": "P-1", "cell": {"a": 7.57, "b": 9.077, "c": 12.941, "alpha": 106.32, "beta": 95.94, "gamma": 111.62}, "sites": [["N", "2i", 0.1575, 0.233, 0.1129], ["H", "2i", 0.0752, 0.1542, 0.2339], ["H", "2i", 0.1892, 0.8129, 0.8397], ["H", "2i", 0.2064, 0.9961, 0.8966], ["H", "2i", 0.2968, 0.2032, 0.2367], ["H", "2i", 0.297, 0.2863, 0.9973], ["H", "2i", 0.318, 0.9206, 0.96], ["H", "2i", 0.4262, 0.2729, 0.0938], ["Fe", "2i", 0.2628, 0.6603, 0.2587], ["Fe", "2i", 0.4254, 0.3559, 0.6607], ["C", "2i", 0.0231, 0.824, 0.9563], ["C", "2i", 0.0241, 0.5627, 0.1661], ["C", "2i", 0.1914, 0.2374, 0.2248], ["C", "2i", 0.2008, 0.8951, 0.9087], ["C", "2i", 0.2088, 0.7648, 0.3831], ["C", "2i", 0.2309, 0.1778, 0.6712], ["C", "2i", 0.3026, 0.4902, 0.6527], ["C", "2i", 0.331, 0.3159, 0.0771], ["C", "2i", 0.3681, 0.8511, 0.2293], ["C", "2i", 0.3961, 0.2448, 0.5182], ["O", "2i", 0.0379, 0.8213, 0.0493], ["O", "2i", 0.1078, 0.0665, 0.6794], ["O", "2i", 0.1277, 0.4977, 0.8926], ["O", "2i", 0.1738, 0.8285, 0.4619], ["O", "2i", 0.2284, 0.5782, 0.648], ["O", "2i", 0.3802, 0.1694, 0.4262], ["O", "2i", 0.4453, 0.9735, 0.2129], ["Se", "2i", 0.258, 0.4563, 0.3413], ["Se", "2i", 0.4539, 0.5656, 0.1462]]}}, "values": {"formation_energy_eV_per_atom": -0.466, "energy_above_hull_meV_per_atom": 276, "cohesive_energy_eV_per_atom": 5.07, "band_gap_eV": 2.41, "gap_is_direct": false, "least_direct_gap_eV": 2.49, "density_g_per_cm3": 2.37, "volume_Å3_per_atom": 12.65, "magnetic_order": "none", "covalent_groups_of_non_metals_per_formula_unit": {"C4H7NOSe2": 1, "CO": 6}, "dimensions_of_bonding": 0, "is_polar": false, "nearest_neighbours_Å": {"H–C": 1.08, "C–O": 1.15, "N–C": 1.38, "Fe–C": 1.76, "C–Se": 2.0}, "neighbours": {"N": "3 C (1 at 1.38 and 2 at 1.42 Å)", "H1, H2, H3, H4, H5, H6 and H7": "1 C at 1.08 to 1.09 Å", "Fe1 and Fe2": "3 C at 1.76 Å, 2 Se at 2.37 to 2.39 Å and 1 Fe at 2.54 Å", "C1": "1 O at 1.22 Å, 1 N at 1.38 Å and 1 C at 1.50 Å", "C2, C5, C6, C7, C9 and C10": "1 O at 1.15 Å and 1 Fe at 1.76 Å (O–C–Fe 177 to 179°)", "C3 and C8": "2 H at 1.08 to 1.09 Å (110 to 112° apart), 1 N at 1.42 Å and 1 Se at 2.00 to 2.01 Å (N–C–Se 114 to 116°)", "C4": "3 H at 1.09 Å and 1 C at 1.50 Å", "O1, O2, O3, O4, O5, O6 and O7": "1 C at 1.15 to 1.22 Å", "Se1 and Se2": "1 C at 2.00 to 2.01 Å and 2 Fe at 2.37 to 2.39 Å"}, "lowest_mixture_of_other_formulas": [{"formula": "NH4HCO3", "space_group": "Pccn", "share_of_atoms": 0.345, "formation_energy_eV_per_atom": -0.965, "structure_is_from": "the Materials Project"}, {"formula": "C", "share_of_atoms": 0.31}, {"formula": "Fe2O3", "space_group": "R-3c", "share_of_atoms": 0.172, "formation_energy_eV_per_atom": -1.735, "structure_is_from": "the Materials Project"}, {"formula": "H2O", "space_group": "R-3", "share_of_atoms": 0.103, "formation_energy_eV_per_atom": -1.067, "structure_is_from": "the Materials Project"}, {"formula": "Se", "share_of_atoms": 0.069}], "energy_above_that_mixture_meV_per_atom": 276}, "measured": ["Measured at 113 K: a = 7.570 Å, b = 9.077 Å, c = 12.941 Å, α = 106.32°, β = 95.94° and γ = 111.62° (Gao et al., Organometallics, 2011; COD 4064891). The relaxed volume is 4.9% smaller. In the measured cell, the relaxed fractional coordinates put the farthest atom 0.57 Å from its measured place."], "notes_on_the_results": {"notes": ["DFT reaches this structure both by itself and after a learned potential has taken the relaxation's first steps. No distortion of lower symmetry was looked for, except any that an order of spins or orbitals brings, so the crystal may be unstable against one.", "The crystal's relaxation moved far from the starting structure.", "The strongest bonds, judged by their lengths, form separate Fe₂C₁₀O₇NH₇Se₂ groups, and the shortest contact between those is H–H at 2.33 Å. Between atoms other than H it is O–O at 2.99 Å.", "The formation energy is relative to N₂ molecules, H₂ molecules, ferromagnetic bcc Fe, graphite, O₂ molecules and trigonal Se.", "No moments survive from a start with parallel spins.", "The band gap is indirect, from the zone-boundary point k = (0.5, 0, −0.5) to the zone-boundary point k = (0, 0.5, 0). The least direct gap lies at a point near k = (0.07, 0.21, 0.13). Here k is in the reciprocal axes of the conventional cell."]}, "run_times": {"relaxation_and_ground_state": ["The learned potential PET-OMat, first guess at the structure, which DFT may not use (58 atoms): 42 s on 4 vCPUs (AMD EPYC).", "r²SCAN+rVV10 single point, 2 runs (58 atoms, 12 k-points, spin-polarised): 29 to 33 s each on 16 vCPUs (Intel Xeon).", "r²SCAN+rVV10 relaxation, 5 runs (58 atoms): from 25 s (18 k-points, 2 steps) to 3.5 min (18 k-points, 17 steps) on 16 vCPUs (Intel Xeon), summing to 7.2 min.", "r²SCAN+rVV10 single point with band energies, 2 runs (58 atoms, 18 k-points): 62 s (bands at 53 k-points) and 71 s (bands at 96 k-points) on 16 vCPUs (Intel Xeon).", "Together these used 2.8 vCPU-hours."]}}